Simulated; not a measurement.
{"formula": "BaAg2Al6", "space_group": "P4/mmm", "property": "relaxed structure and formation energy", "method": {"name": "r²SCAN", "program": "dft", "known_error": "On alloys and other crystals with few anions or none in our tests, it missed measured formation enthalpies by 0.05 eV per atom and volumes by 1.5% on average. Its competing phases and elements may have used any of our builds. Put on one zero, their energies agreed within 0.13 meV per atom in nine of ten, but about one magnetic run in fifty ended in another state."}, "notes": ["A learned potential took the relaxation's first steps, and DFT finished it. No distortion of lower symmetry was looked for, except any that an order of spins or orbitals brings, so the crystal may be unstable against one.", "The hull is built from a list of measured and predicted phases of these elements, in the same method. Most of those were relaxed by a learned potential and then loosely by DFT, which in a few left the potential's cell as it was.", "In our tests the cohesive energies of 22 transition metals missed by 0.4 eV per atom on average, and a compound carries its elements' errors in proportion.", "The states at the Fermi level are averaged over about 0.1 eV.", "A label such as Al1 counts that element's sites, in the structure's order.", "The formation energy is relative to bcc Ba, fcc Ag and fcc Al.", "Our list of phases has no other structure of this formula, so none was compared."], "structure": {"cell": {"a": 4.671, "c": 8.454}, "sites": [["Ba", "1a", 0, 0, 0], ["Ag", "2h", 0.5, 0.5, 0.1691], ["Al", "1b", 0, 0, 0.5], ["Al", "1d", 0.5, 0.5, 0.5], ["Al", "4i", 0, 0.5, 0.325]], "relaxed_in": "r²SCAN", "before_relaxation": {"source": "a calculated one from the Alexandria database", "space_group": "P4/mmm", "cell": {"a": 4.77, "c": 8.376}, "sites": [["Ba", "1a", 0, 0, 0], ["Ag", "2h", 0.5, 0.5, 0.1699], ["Al", "1b", 0, 0, 0.5], ["Al", "1d", 0.5, 0.5, 0.5], ["Al", "4i", 0, 0.5, 0.3265]]}}, "values": {"formation_energy_eV_per_atom": -0.118, "energy_above_hull_meV_per_atom": 76, "cohesive_energy_eV_per_atom": 3.38, "band_gap_eV": 0.0, "states_at_fermi_level_per_eV_per_atom": 0.29, "unenhanced_sommerfeld_coefficient_mJ_per_K2_per_mol_of_atoms": 0.69, "density_g_per_cm3": 4.64, "volume_Å3_per_atom": 20.5, "magnetic_order": "none", "dimensions_of_bonding": 3, "is_polar": false, "nearest_neighbours_Å": {"Ag–Al": 2.68, "Al–Al": 2.76, "Ba–Ag": 3.6}, "neighbours": {"Ba": "8 Ag at 3.60 Å and 8 Al at 3.61 Å", "Ag": "5 Al (4 at 2.68 and 1 at 2.80 Å), 1 Ag at 2.86 Å and 4 Ba at 3.60 Å", "Al1": "8 Al at 2.76 Å [cube]", "Al2": "8 Al at 2.76 Å and 2 Ag at 2.80 Å", "Al3": "2 Ag at 2.68 Å, 9 Al (4 at 2.76, 1 at 2.96 and 4 at 3.30 Å) and 2 Ba at 3.61 Å"}, "lowest_mixture_of_other_formulas": [{"formula": "Ba2Ag5Al5", "space_group": "Amm2", "share_of_atoms": 0.533, "formation_energy_eV_per_atom": -0.306, "structure_is_from": "the Materials Project"}, {"formula": "Al", "share_of_atoms": 0.356}, {"formula": "BaAl4", "space_group": "I4/mmm", "share_of_atoms": 0.111, "formation_energy_eV_per_atom": -0.28, "structure_is_from": "the Materials Project"}], "energy_above_that_mixture_meV_per_atom": 76}, "notes_on_the_results": {"notes": ["No moments survive from a start with parallel spins.", "Its electrons could fill whole bands, but these overlap the next by at least 1.36 eV."]}, "run_times": {"relaxation_and_ground_state": ["The learned potential PET-MAD, first guess at the structure, which DFT may not use (9 atoms): 13 s on 4 vCPUs (AMD EPYC).", "r²SCAN single point, 4 runs (9 atoms): from 7 s (486 k-points) to 15 s (192 k-points, spin-polarised, light settings) on 4 vCPUs (AMD EPYC), summing to 39 s.", "r²SCAN relaxation (9 atoms, 192 k-points, 7 steps): 20 s on 4 vCPUs (AMD EPYC).", "r²SCAN relaxation (9 atoms, 486 k-points, 5 steps): 9 s on 16 vCPUs (AMD EPYC).", "r²SCAN single point with band energies (9 atoms, 294 k-points, bands at 126 k-points): 6 s on 16 vCPUs (AMD EPYC).", "Together these used 8.8 vCPU-minutes."]}}